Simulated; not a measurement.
{"reaction": "SiH3Me + HF → SiH3F + CH4", "what": "Exchange of Me in methylsilane with HF, in the gas", "ligands": {"Me": "methyl"}, "about": "Each species is calculated as one uncharged molecule in vacuum, in its lowest form found, whatever its form in a real solid, liquid or vapour. Molecules are chosen to fill series, and some have never been made.", "series": ["Exchange of X in SiH3X with HF, in the gas", "Exchange of Me in SiMeZ3 with HF, in the gas", "Exchange of Me in SiH3Me with a co-reactant, in the gas"], "method": {"program": "The DFT code, in Gaussian basis sets, with all electrons and scalar relativity (X2C).", "structures": "Shapes, conformers and spins were searched with the learned potential OrbMol-v2. The lowest few of each spin were then relaxed in PBE0-D3(BJ), which also gave the harmonic vibrations. That used x2c-TZVPPall on C and H, and the energies' basis on other atoms.", "energies": "Single points on those structures, each with a search for lower electronic states, in x2c-TZVPPall (quadruple zeta from K on) with added diffuse functions, and with no counterpoise correction. Open shells are unrestricted, and so is a singlet where that lowers it. Each species has the spin that is lowest in ωB97M-V, which is the main method. ωB97M(2) is a double hybrid.", "CCSD(T)": "On restricted Hartree–Fock orbitals, in x2c-TZVPPall, plus MP2's change on going to x2c-QZVPPall with added diffuse functions. Hf to Hg instead have cc-pwCVTZ-PP and cc-pwCVQZ-PP, with core potentials. The valence is correlated, with any shells just under it, and the rest is frozen. It isn't extrapolated to a complete basis.", "thermal_terms": "An ideal gas at 1 bar, of rigid rotors with PBE0-D3(BJ)'s unscaled harmonic vibrations. The entropy of modes under about 100 cm⁻¹ is damped by Grimme's formula. Only one conformer counts, so entropies and free energies of floppy molecules are rough. All the methods share these terms, and the spin–orbit shift.", "charges_and_bond_orders": "Intrinsic charges and spin populations come from the DFT code's own form of intrinsic atomic orbitals, and bond orders are Wiberg–Mayer indices in similar orbitals.", "spin_orbit_coupling": "Only degenerate radicals' first-order lowering is counted, from their PBE0 orbitals, or for a free atom from the DFT code's built-in PBE atom."}, "check_against_measurements": "On 30 measured exchange enthalpies (nearly all the mean, per ligand, of replacing all of a centre's halides, methyls or hydrides with HF or water), ωB97M-V is off by a mean of 5 kJ/mol (11%), and passes the marks that were set beforehand. Its changes between like molecules are 19% off, and 58 of the 58 clear ones have the right sign. The other methods' mean errors are PBE0-D3(BJ) 15% on 32, r²SCAN-D4 10% on 32, ωB97M(2) 9.7%, CCSD(T) 7.6%. Cases that the two ωB97M functionals were probably fitted to don't count for those.", "check_of_the_search": "Of 139 random reactions that were searched again, with 2.5 times the effort and other random starts, 0 of 263 species and 2 of 32 saddles came out over 4 kJ/mol lower. The largest fall in a barrier was 41 kJ/mol (13%). The reaction enthalpies moved by a mean of 0.1 kJ/mol (0.04%). That leaves out 1 whose repeat hadn't ended.", "products_less_reactants": {"enthalpy_at_298_K_kJ_per_mol": {"ωB97M-V": -126.8, "PBE0-D3(BJ)": -117.2, "r²SCAN-D4": -129.5, "ωB97M(2)": -127.7, "CCSD(T)": -129.3}, "agreement": "The 5 values agree on its sign. They span 12 kJ/mol, or 10% of ωB97M-V's.", "its_parts_kJ_per_mol": {"ωB97M-V electronic energy": -130.0, "spin–orbit shift": 0.0, "PBE0-D3(BJ) zero-point energy": 4.4, "heating to 298 K": -1.2}, "PBE0-D3(BJ)_entropy_at_298_K_J_per_mol_K": -4, "ωB97M-V_Gibbs_energy_at_1_bar_kJ_per_mol": {"298 K": -126, "500 K": -124, "700 K": -121}, "D3(BJ)_dispersion's_part_of_PBE0's_value_kJ_per_mol": 3.0}, "barrier": {"path": "One step, in the reactant's spin, in which one molecule of the co-reactant binds to the centre, and passes a hydrogen to the leaving ligand's donor atom. No other mechanism was searched, and one may be faster. Any complex of the two reactants isn't calculated here. Where a Lewis acid meets a base such as NH3 or H2O, the barrier from their complex can be higher by 100 kJ/mol or more.", "search": "It's the lowest found in 16 tries with the learned potential OrbMol-v2, refined in PBE0-D3(BJ). It was followed downhill to both sides in PBE0-D3(BJ) too.", "check_against_measurements": "This kind of step is unchecked, as the check had no such case. A check on 9 measured activation energies (of β-hydride elimination from alkyls of B, Al and Ga, and of the decay of SiH4, Si2H6 and GeH4) missed its marks, as only 5 gave a saddle in PBE0. With ωB97M-V added for such saddles, 9 of the same cases give one, and ωB97M-V is off by a mean of 10 kJ/mol (6.3%), and most on Si2H6, whose saddle lies under its products. Its changes between like molecules are 83% off, and too few are clear for a verdict.", "from_the_separate_reactants_to_the_saddle_without_tunnelling": {"enthalpy_at_298_K_kJ_per_mol": {"ωB97M-V": 144.8, "PBE0-D3(BJ)": 138.7, "r²SCAN-D4": 129.4, "ωB97M(2)": 153.2, "CCSD(T)": 158.2}, "agreement": "The 5 values agree on its sign. They span 29 kJ/mol, or 20% of ωB97M-V's.", "its_parts_kJ_per_mol": {"ωB97M-V electronic energy": 150.2, "spin–orbit shift": 0.0, "PBE0-D3(BJ) zero-point energy": 0.8, "heating to 298 K": -6.3}, "PBE0-D3(BJ)_entropy_at_298_K_J_per_mol_K": -136, "ωB97M-V_Gibbs_energy_at_1_bar_kJ_per_mol": {"298 K": 185, "500 K": 213, "700 K": 241}, "D3(BJ)_dispersion's_part_of_PBE0's_value_kJ_per_mol": -4.0}, "saddle_in_PBE0-D3(BJ)": {"imaginary_wavenumber_cm⁻¹": 995, "breaking": [{"bond": "F–H", "length_Å": 1.222, "order": 0.29}, {"bond": "Si–C", "length_Å": 2.122, "order": 0.47}], "forming": [{"bond": "C–H", "length_Å": 1.312, "order": 0.43}, {"bond": "Si–F", "length_Å": 1.957, "order": 0.24}], "moving_hydrogen's_intrinsic_charge_e": 0.36, "centre's_intrinsic_charge_e": 0.86, "atoms_Å": "Si 0.000 0.000 0.000; H 0.659 -1.323 -0.009; H -1.182 0.238 -0.854; H -0.582 0.061 1.381; C 1.144 1.679 0.611; H 1.599 1.220 1.485; H 1.905 2.338 0.167; H 0.307 2.315 0.893; F 1.090 0.440 -1.565; H 1.248 1.154 -0.586"}}, "rates": {"method": "Transition-state theory for this one path, with no tunnelling or recrossing, for a free precursor molecule in 100 Pa of the co-reactant. It's capped where the step or its reverse would outrun the collisions of hard spheres 5 Å across. Where the two bind by over about 90 kJ/mol, most of the precursor can be held as their complex, and reacts more slowly than this. It's the forward rate alone, in the high-pressure limit, so a small molecule at a reactor's pressure can be far slower, and a surface far faster. The rates aren't checked against measurements, and an error of 10 kJ/mol changes one 8-fold at 300 °C. The methods share their entropies, whose error can be tenfold too, and isn't in the spread.", "200 °C": {"log10_of_the_rate_per_s": {"ωB97M-V": -13.1, "PBE0-D3(BJ)": -12.4, "r²SCAN-D4": -11.4, "ωB97M(2)": -14.0, "CCSD(T)": -14.6}, "spread_across_methods_in_powers_of_ten": 3.2, "in_ωB97M-V": {"set_by": "the saddle", "ΔH_kJ_per_mol": 144, "log10_of_the_prefactor_of_exp(−ΔH/RT)_per_s": 2.7}}, "300 °C": {"log10_of_the_rate_per_s": {"ωB97M-V": -10.3, "PBE0-D3(BJ)": -9.7, "r²SCAN-D4": -8.9, "ωB97M(2)": -11.0, "CCSD(T)": -11.5}, "spread_across_methods_in_powers_of_ten": 2.6, "in_ωB97M-V": {"set_by": "the saddle", "ΔH_kJ_per_mol": 143, "log10_of_the_prefactor_of_exp(−ΔH/RT)_per_s": 2.8}}, "400 °C": {"log10_of_the_rate_per_s": {"ωB97M-V": -8.3, "PBE0-D3(BJ)": -7.8, "r²SCAN-D4": -7.1, "ωB97M(2)": -8.9, "CCSD(T)": -9.3}, "spread_across_methods_in_powers_of_ten": 2.2, "in_ωB97M-V": {"set_by": "the saddle", "ΔH_kJ_per_mol": 143, "log10_of_the_prefactor_of_exp(−ΔH/RT)_per_s": 2.9}}}, "species": [{"species": "SiH3Me", "name": "methylsilane", "formula": "CH6Si", "spin": "singlet", "starts_relaxed": {"by the learned potential": 16, "by DFT, until clearly higher": 3}, "in_PBE0-D3(BJ)": {"bonds_to_the_centre": [{"ligand": "H", "count": 3, "distances_Å": {"Si–H": 1.487}, "bond_order": 0.96, "relaxed_force_constant_N_per_m": 280, "ligand's_intrinsic_charge_e": -0.13}, {"ligand": "Me", "count": 1, "distances_Å": {"Si–C": 1.87}, "bond_order": 0.95, "relaxed_force_constant_N_per_m": 289, "ligand's_intrinsic_charge_e": -0.27}], "angles_degrees": {"C–Si–H": [111], "H–Si–H": [108]}, "centre's_charge_e": {"intrinsic": 0.65, "Bader": 2.72}, "dipole_moment_D": 0.82, "highest_filled_level_eV": -9.23, "orbital_gap_eV": 9.03, "zero_point_energy_kJ_per_mol": 159.6, "entropy_at_298_K_J_per_mol_K": 255, "strongest_harmonic_infrared_bands_[cm⁻¹,km/mol]": [[515, 17], [880, 124], [934, 200], [951, 71], [2213, 326]], "atoms_Å": "Si 0.000 0.000 0.000; H 0.834 -1.147 -0.449; H -0.952 0.337 -1.092; H -0.787 -0.435 1.185; C 1.072 1.473 0.422; H 1.771 1.227 1.223; H 1.650 1.793 -0.446; H 0.460 2.315 0.752"}}, {"species": "HF", "name": "hydrogen fluoride", "formula": "HF", "smiles": "F", "spin": "singlet"}, {"species": "SiH3F", "name": "fluorosilane", "formula": "H3FSi", "spin": "singlet", "starts_relaxed": {"by the learned potential": 16, "by DFT, until clearly higher": 3}, "in_PBE0-D3(BJ)": {"bonds_to_the_centre": [{"ligand": "H", "count": 3, "distances_Å": {"Si–H": 1.481}, "bond_order": 0.93, "relaxed_force_constant_N_per_m": 290, "ligand's_intrinsic_charge_e": -0.15}, {"ligand": "F", "count": 1, "distances_Å": {"Si–F": 1.601}, "bond_order": 0.66, "relaxed_force_constant_N_per_m": 518, "ligand's_intrinsic_charge_e": -0.57}], "angles_degrees": {"F–Si–H": [108], "H–Si–H": [111]}, "centre's_charge_e": {"intrinsic": 1.01, "Bader": 2.88}, "dipole_moment_D": 1.3, "highest_filled_level_eV": -9.79, "orbital_gap_eV": 9.32, "zero_point_energy_kJ_per_mol": 71.4, "entropy_at_298_K_J_per_mol_K": 239, "strongest_harmonic_infrared_bands_[cm⁻¹,km/mol]": [[717, 103], [871, 65], [954, 155], [979, 183], [2250, 287]], "atoms_Å": "Si 0.000 0.000 0.000; H 0.004 1.118 -0.970; H -0.949 0.270 1.104; H 1.362 -0.237 0.529; F -0.480 -1.324 -0.762"}}, {"species": "CH4", "name": "methane", "formula": "CH4", "smiles": "C", "spin": "singlet"}], "run_times": ["search over shapes, conformers and spins, with the learned potential OrbMol-v2, 4 runs (2 to 8 atoms): 10 to 19 s each on 4 vCPUs (AMD EPYC, Intel Xeon).", "PBE0-D3(BJ) relaxations and vibrations, in the DFT code, 4 runs (2 to 8 atoms): 4 to 22 s each on 4 vCPUs (AMD EPYC).", "single points in four functionals, with PBE0's charges and bond orders, in the DFT code, 5 runs (2 to 10 atoms): 9 to 33 s each on 4 vCPUs (AMD EPYC).", "CCSD(T) in a triple-zeta basis, and MP2 in a quadruple-zeta one, in the DFT code, 2 runs (8 to 10 atoms): 5 to 20 s each on 8 vCPUs (AMD EPYC).", "CCSD(T) in a triple-zeta basis, and MP2 in a quadruple-zeta one, in the DFT code, 3 runs (2 to 5 atoms): 3 to 5 s each on 4 vCPUs (AMD EPYC).", "search for the saddle point, with the learned potential OrbMol-v2 (10 atoms): 100 s on 4 vCPUs (AMD EPYC).", "PBE0-D3(BJ) saddle search and vibrations, in the DFT code (10 atoms): 71 s on 4 vCPUs (AMD EPYC)."]}